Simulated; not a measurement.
{"formula": "Mg2FeIr5B2", "space_group": "P4/mbm", "property": "surface energy and work function", "of": {"face": "(1 1 0)", "terminations": ["2 Fe, with MgIr2 at 0.96 Å beneath it as cut", "MgIr2, with B at 0.69 Å beneath it as cut"]}, "method": {"name": "r²SCAN on a slab", "program": "dft", "known_error": "In our r²SCAN tests on four faces of Fe and Ni, work functions were 0.25 to 1.0 eV too low, and Fe's mean surface energy matched measurement; other magnets' are untested."}, "notes": ["The slab was started in the crystal's magnetic order, and no other was tried at the face.", "The surface stress is rough: in our test on one face of a metal, it went from 0.8 to 1.9 N/m with the mesh and the thickness.", "The moments are sizes, for each element's outermost atoms, however deep those lie. Each is within a sphere whose radius is about 0.4 of its atom's shortest bond, so a change in that bond at the face changes the value by that alone.", "The cut breaks 20.7 Fe–Ir (2.57 Å), 20.7 Mg–Ir (2.80 Å), 10.3 Ir–Ir (3.00 Å) and 5.2 Mg–B (2.62 Å) bonds per nm², for the two new faces together.", "The slab's two sides differ, so its energy and stress are their means, and any pair of numbers is in the order of the terminations.", "The slab is bare and stoichiometric. A learned potential (PET-OMat) chose its cut and starting positions, from which r²SCAN relaxed it, with its middle held. A reconstruction may have been missed, and no other thickness was tried.", "The values leave out spin–orbit coupling.", "The remaining notes are on the crystal's structure and ground state.", "r²SCAN can give a metal moments that are too large, or that the real one lacks, and can choose the wrong order."], "values": {"mean_surface_energy_J_per_m2": 2.29, "work_function_eV": [3.97, 4.81], "mean_tensile_surface_stress_averaged_over_directions_N_per_m": 2.7, "outer_atoms_move_out_from_slab_middle_A": [{"Fe": -0.06}, {"Mg": -0.14, "Ir": -0.23}], "moment_within_spheres_of_topmost_atoms_μB": [{"Fe": 3.39}, {"Fe": 3.27}], "their_moment_within_spheres_in_the_crystal_μB": [{"Fe": 3.26}, {"Fe": 3.26}]}, "structure": {"cell": {"a": 9.375, "c": 2.919}, "sites": [["Mg", "4g", 0.1766, 0.6766, 0], ["Fe", "2a", 0, 0, 0], ["Ir", "2c", 0, 0.5, 0.5], ["Ir", "8j", 0.0711, 0.2141, 0.5], ["B", "4g", 0.3742, 0.8742, 0]], "relaxed_in": "r²SCAN", "starting_structure": "a calculated one from the Materials Project", "slab": {"atoms": 40, "thickness_A": 13.3, "surface_cell": {"a": 2.92, "b": 13.26, "gamma": 90.0}}}, "ground_state": {"method": "r²SCAN", "program": "dft", "energy_above_hull_meV_per_atom": 0, "magnetic_order": "antiferromagnetic"}, "notes_on_the_results": {"notes": ["Another cut of this face gives 2.24 J/m²."]}, "run_times": {"this_property": ["The learned potential PET-OMat, first guess at the structure, which DFT may not use (40 atoms): 13 s on 4 vCPUs (AMD EPYC).", "The learned potential PET-OMat, screening and relaxations of candidate slabs, 3 runs (at most 96 atoms): from 76 s (1 face) to 3.6 min (3 faces) on 16 vCPUs (AMD EPYC), summing to 6.3 min.", "r²SCAN relaxation in a fixed cell (80 atoms, 26 k-points, spin-polarised, cell with vacuum, 4 steps): 15 s on one H100 GPU.", "r²SCAN relaxation in a fixed cell, 4 runs (spin-polarised, cell with vacuum, 5 steps): from 69 s (40 atoms, 39 k-points) to 22 min (80 atoms, 26 k-points) on 16 vCPUs, summing to 50 min.", "r²SCAN single point, 2 runs (spin-polarised): 7 s (40 atoms, 475 k-points) and 15 s (80 atoms, 57 k-points, cell with vacuum) on one H100 GPU.", "r²SCAN single point, 5 runs (spin-polarised): from 97 s (40 atoms, 399 k-points) to 25 min (80 atoms, 38 k-points, cell with vacuum) on 16 vCPUs, summing to 43 min.", "r²SCAN single point, 2 runs (40 atoms, 95 k-points, spin-polarised, cell with vacuum): 8.7 to 13 min each on 4 vCPUs (Intel Xeon).", "r²SCAN relaxation in a fixed cell (40 atoms, 39 k-points, spin-polarised, cell with vacuum, 6 steps): 4.2 min on 16 vCPUs (Intel Xeon).", "Together these used 29 vCPU-hours and 37 s of an H100.", "These runs were for 6 cuts of its faces together."]}}